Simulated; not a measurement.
{"formula": "Cs2KScCl6", "space_group": "Fm-3m", "property": "electronic permittivity and Born charges", "method": {"name": "HSE06 perturbation theory, with the ions held, on the structure from r²SCAN+rVV10", "program": "dft", "known_error": "In our tests of HSE06 on 19 crystals without moments, the electronic permittivity was typically 2% from the measured one, and at worst 35% too low."}, "notes": ["The indices and the reflectance, at normal incidence, hold well below the gap and above the vibrations, and the polarisability is by Clausius and Mossotti's relation.", "Tensors have x along a and y in the plane of a and b, and a Born tensor is that of the atom at its site's listed position, with a row for each direction of the field.", "The remaining notes are on the crystal's structure and ground state.", "The gap of a halide in r²SCAN+rVV10 is typically 25 to 35% too narrow, by our tests."], "caution": "Some of these results are doubtful; see the notes after them.", "structure": {"cell": {"a": 10.805}, "sites": [["Cs", "8c", 0.25, 0.25, 0.25], ["K", "4a", 0, 0, 0], ["Sc", "4b", 0.5, 0.5, 0.5], ["Cl", "24e", 0.2708, 0, 0]], "relaxed_in": "r²SCAN+rVV10", "starting_structure": "a calculated one from the Materials Project"}, "values": {"electronic_permittivity": 2.62, "refractive_index": 1.62, "principal_refractive_indices": [1.618, 1.618, 1.618], "birefringence": 0.0, "reflectance_below_the_gap": 0.056, "electronic_polarisability_Å3_per_formula_unit": 26.4, "electronic_permittivity_tensor": [[2.62, 0, 0], [0, 2.62, 0], [0, 0, 2.62]], "born_charges_e": [{"site": "Cs", "mean": 1.31}, {"site": "K", "mean": 1.28}, {"site": "Sc", "mean": 3.33}, {"site": "Cl", "mean": -1.21, "tensor": [[-1.92, 0, 0], [0, -0.85, 0], [0, 0, -0.85]]}]}, "ground_state": {"method": "r²SCAN+rVV10", "program": "dft", "energy_above_hull_meV_per_atom": 0, "magnetic_order": "none"}, "notes_on_the_results": {"notes": ["The structure's stability wasn't tested in HSE06. In r²SCAN+rVV10 a vibration at Γ is imaginary, at 24i cm⁻¹."]}, "run_times": {"this_property": ["HSE06 single point (10 atoms, 2×2×2 k-mesh): 7 s on 16 vCPUs (AMD EPYC).", "HSE06 DFPT permittivity and Born charges with their ground state (10 atoms, 2×2×2 k-mesh, further k-points of its own for the field's response): 25 s on 16 vCPUs (AMD EPYC).", "Together these used 8.5 vCPU-minutes."]}}